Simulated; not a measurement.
{"formula": "La6SnBi5", "space_group": "C2/m", "property": "orbital make-up of the electronic states", "method": {"name": "r²SCAN+rVV10, with Löwdin's projections of the states", "program": "our DFT code", "known_error": "In our tests on 61 crystals, our DFT code and VASP agreed within 0.05 eV on a centre and 1 point on a share nine times in ten, but another choice of orbitals often changes a share by 10 to 60% of itself, and typically moves a centre by 0.1 eV, or by 0.3 for an early metal's d and 0.7 for a metal's p."}, "notes": ["Our DFT code projects the states on free atoms' orbitals, made orthogonal by Löwdin's method, and our own script averages over energy, so counts and shares are approximate.", "A shell's centre is the mean energy of the middle 80% of its filled states, over all its element's atoms, and its marks are the means around their 10% and 90% points. Its count includes its share of the bonds, so a formally empty shell has one too.", "Energies are from the Fermi level, and states are counted down to −12 eV, or −17 for La 5d, Sn 5s, Sn 5p, Bi 6s and Bi 6p. A shell may have gaps between its marks, so its centre is a mean and needn't be a level. Weight in a distant band can pull a mark far out, and the centre too.", "Densities of states are of both spins, and are converged to about 5%, except beside narrow peaks and in dips. Those at the Fermi level are averaged over about 0.1 eV, so beside a steep edge they take in its tail.", "The rest of the states lies in shells that aren't named, such as most elements' outer s, or in no orbital, as between the atoms. Most metals' empty p shells aren't projected on, so their neighbours' counts and shares take in part of that weight.", "The d shell of La is wide enough to take in part of the neighbours' states, so its weight in the filled states and at the Fermi level can be too high.", "The f shell of La is empty in the free atom, so its count is mixed in from other states, and its weight in the filled states and at the Fermi level depends much on the projection.", "These states are calculated without spin–orbit coupling, which would split Bi 6p and Sn 5p."], "values": {"filled_shells": {"La 5d": {"electrons_per_atom": 2.0, "centre_eV": null, "lower_mark_eV": null, "upper_mark_eV": -0.4}, "La 4f": {"electrons_per_atom": 0.1, "centre_eV": -0.85, "lower_mark_eV": -3.3, "upper_mark_eV": -0.1}, "Sn 5s": {"electrons_per_atom": 1.4, "centre_eV": -6.23, "lower_mark_eV": -6.3, "upper_mark_eV": -5.7}, "Sn 5p": {"electrons_per_atom": 3.0, "centre_eV": -0.69, "lower_mark_eV": -2.3, "upper_mark_eV": -0.1}, "Bi 6s": {"electrons_per_atom": 1.6, "centre_eV": -9.97, "lower_mark_eV": -10.2, "upper_mark_eV": -9.8}, "Bi 6p": {"electrons_per_atom": 3.7, "centre_eV": -1.46, "lower_mark_eV": -2.5, "upper_mark_eV": -0.6}}, "states_at_the_fermi_level_per_eV_per_atom": 0.49, "mean_states_per_eV_per_atom_in_ranges_from_the_fermi_level": {"−1.5 to 0 eV": 1.31, "−0.3 to 0 eV": 0.77, "0 to 0.3 eV": 0.24, "0 to 1.5 eV": 0.26}, "shares_at_the_fermi_level_percent": {"Bi 6p": 32, "La 5d": 28, "Sn 5p": 28, "La 4f": 9, "the rest": 3}, "states_at_the_fermi_level_per_eV_per_atom_of_its_element": {"La 5d": 0.28, "La 4f": 0.092, "Sn 5s": 0.002, "Sn 5p": 1.64, "Bi 6s": 0.002, "Bi 6p": 0.38}}, "structure": {"cell": {"a": 8.103, "b": 14.036, "c": 8.091, "beta": 109.54}, "sites": [["La", "4i", 0.2485, 0, 0.7509], ["La", "8j", 0.2484, 0.1659, 0.2478], ["Sn", "2a", 0, 0, 0], ["Bi", "2d", 0, 0.5, 0.5], ["Bi", "4g", 0, 0.3337, 0], ["Bi", "4h", 0, 0.1681, 0.5]], "relaxed_in": "r²SCAN+rVV10", "starting_structure": "a calculated one from the Alexandria database"}, "ground_state": {"method": "r²SCAN+rVV10", "program": "our DFT code", "energy_above_hull_meV_per_atom": 50, "magnetic_order": "none"}, "notes_on_the_results": {"notes": ["Part of La 5d lies far down, among the s bands, which pull its lower mark down to −6.5 eV, and can pull its centre too, which comes out at −1.49 eV, so neither is given as a value.", "Within 1.5 eV of the Fermi level the density of states, per eV and atom and averaged over about 0.1 eV, is highest (2.58) at −1.35 eV. It stays above half of that from −1.53 to −0.88 eV, which reaches beyond those 1.5 eV. Within 1.5 eV of the Fermi level it is lowest (0.10) at +0.40 eV.", "The remaining notes are on the crystal's structure and ground state.", "Spin–orbit coupling takes the ground state's density of states at the Fermi level from 0.49 to 0.33 per eV per atom."]}, "run_times": {"this_property": ["Our DFT code, r²SCAN+rVV10 single point with density of states (12 atoms, 180 k-points, 900-point k-mesh for the density of states): 83 s on 16 vCPUs (AMD EPYC)."]}}